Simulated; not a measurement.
{"formula": "CrZrNbO6", "space_group": "P4_2nm", "property": "piezoelectric response", "method": {"name": "r²SCAN+U (U = 1 eV on Cr), from the Berry phases and stresses of strained cells, the Born charges and the vibrations at Γ, at 0 K, with those charges from Berry phases, and with the electronic permittivity in HSE06, in its magnetic order and averaged over that order's domains", "program": "dft", "known_error": "In our tests of r²SCAN on three crystals like wurtzite, d₃₃ was 2 to 20% from the measured one, and a soft crystal's coefficients, or those whose electrons' and atoms' parts largely cancel, can be much further off; none of those tests was on a magnet."}, "notes": ["Perturbation theory here doesn't take r²SCAN with spin, so the electronic permittivity, on which k² and g rest in part, is HSE06's. In our tests HSE06's electronic permittivity was 5% below the measured one in MnO, and 7 to 25% below PBEsol+U's in four oxides.", "The coefficients are the independent ones of one structural domain, in Voigt's notation, with x along a and y in the plane of a and b. e is for a held strain, and d for a free crystal. Both change sign in the inverted crystal.", "The remaining notes are on the crystal's structure and ground state.", "In our tests on oxides, the gap in r²SCAN with a U missed measured ones by 0.5 eV on average, and was about as often too wide as too narrow.", "r²SCAN+U can choose the wrong magnetic order, or give one to a crystal that really has none."], "caution": "Some of these results are doubtful; see the notes after them.", "structure": {"cell": {"a": 4.724, "c": 9.301}, "sites": [["Cr", "2a", 0, 0, 0], ["Zr", "2a", 0, 0, 0.3303], ["Nb", "2a", 0, 0, 0.6655], ["O", "4c", 0.1875, 0.1875, 0.8337], ["O", "4c", 0.1989, 0.1989, 0.5098], ["O", "4c", 0.2002, 0.2002, 0.1609]], "relaxed_in": "r²SCAN+U (U = 1 eV on Cr)", "starting_structure": "a calculated one from the Alexandria database"}, "values": {"largest_longitudinal_e_C_per_m2": 0.62, "largest_longitudinal_d_pC_per_N": 2.0, "largest_shear_d_pC_per_N": 3.9, "size_of_hydrostatic_d_pC_per_N": 2.4, "largest_longitudinal_g_mV_m_per_N": 6.9, "largest_thickness_coupling_k2_percent": 0.4, "largest_shear_thickness_coupling_k2_percent": 0.6, "largest_clamped_film_e31f_C_per_m2": 0.41, "largest_harvesting_figure_GPa": 0.54, "e_C_per_m2": {"e15": -0.4, "e31": -0.55, "e33": -0.42}, "d_pC_per_N": {"d15": -3.9, "d31": -1.1, "d33": -0.1}, "elastic_constants_GPa": {"C11": 275, "C12": 190, "C13": 155, "C33": 454, "C44": 102, "C66": 210}}, "ground_state": {"method": "r²SCAN+U", "program": "dft", "energy_above_hull_meV_per_atom": 40, "magnetic_order": "antiferromagnetic"}, "notes_on_the_results": {"notes": ["The longitudinal e is largest in size along any direction 46° from c, at −0.62 C/m². Of that, +0.04 comes from the electrons with the atoms held, and −0.66 from the atoms' shifts.", "A plate's most nearly longitudinal thickness vibration has a coupling k² of up to 0.4%, with the plate's normal along (x, y, z) = (0.82, 0.00, 0.58). Along it, the static permittivity with the cell held is 32.0, and the stiffness against stretching is 332 GPa. A shear thickness vibration's k² is up to 0.6%, with the normal along any direction normal to c. Its motion is along (x, y, z) = (0.00, 0.00, 1.00) if the normal lies along x, with an e of 0.40 C/m² in size and a stiffness at zero field of 102 GPa. The static permittivity along that normal is 30.1.", "In a film that its substrate holds in the plane, the transverse coefficient e₃₁,f, which is the charge on its faces for a stretch in the plane, is up to 0.41 C/m² in size, with the film's normal along (x, y, z) = (0.17, 0.17, 0.97). With that normal, e₃₁,f is −0.41 C/m² for a stretch along (x, y, z) = (0.71, −0.71, 0.00), against −0.28 for one across that. Of the −0.41, +0.03 comes from the electrons with the atoms held, and −0.44 from the atoms' shifts, to which the vibration at 266 cm⁻¹ (49% O and 44% Zr, by kinetic energy) gives −0.76. The harvesting figure e₃₁,f²/ε is up to 0.54 GPa, with the normal along (x, y, z) = (0.19, 0.19, 0.96), where the film's relative permittivity is 35.4.", "In size, the largest longitudinal d is 2.0 pC/N, along any direction 54° from c. The largest voltage coefficient g of a plate with electrodes on its faces, which is d over the free crystal's permittivity, both along its normal, is 6.9 mV m/N, along any direction 56° from c. The largest shear coefficient of any cut is 3.9 pC/N in size, with the field along any direction normal to c, and the shear in a plane that contains the field. The hydrostatic coefficient, which is the polarisation that an equal pressure on all sides gives, is 2.4 pC/N in size. For a field along the polar axis, in whichever sense gives the larger result, the least of the three principal strain coefficients is 0.1 pC/N. That is no further from zero than its error of 0.8 pC/N, so its sign isn't settled.", "For comparison, the crystal was relaxed again and calculated wholly in PBEsol, with a U of 2.8 eV on Cr. Its volume there is 0.9% smaller. Its gap on the k-mesh is then 2.02 eV. That gives a largest longitudinal e of 0.66 C/m² and d of 2.2 pC/N. That relaxation, and any run in PBEsol with phonons or Berry phases, count in this record's times, but not in its values."]}, "run_times": {"this_property": ["r²SCAN+U finite-difference Γ-point phonons with their ground state (36 atoms, 32 k-points, spin-polarised): 12 min on 16 vCPUs (AMD EPYC).", "r²SCAN+U single point with Berry-phase polarisation, 64 runs (36 atoms, spin-polarised): from 24 s (54 k-points) to 2.5 min (72 k-points) on 16 vCPUs, summing to 66 min.", "HSE06 single point (36 atoms, 12 k-points, spin-polarised): 53 s on 16 vCPUs (AMD EPYC).", "HSE06 DFPT permittivity and Born charges with their ground state (36 atoms, 12 k-points, further k-points of its own for the field's response, spin-polarised): 11 min on 32 vCPUs (Intel Xeon).", "PBEsol+U single point (36 atoms, 24 k-points, spin-polarised): 42 s on 4 vCPUs (Intel Xeon).", "PBEsol+U single point (36 atoms, 90 k-points, spin-polarised): 49 s on 16 vCPUs (Intel Xeon).", "PBEsol+U relaxation (36 atoms, 24 k-points, spin-polarised, 6 steps): 45 s on 16 vCPUs (Intel Xeon).", "PBEsol+U single point with band energies, 3 runs (36 atoms, 90 k-points, spin-polarised): from 34 s (bands at 25 k-points) to 51 s (bands at 71 k-points) on 16 vCPUs, summing to 2.1 min.", "PBEsol+U DFPT Γ-point phonons, permittivity and Born charges with their ground state (36 atoms, 32 k-points, further k-points of its own for the field's response, spin-polarised): 4.4 min on 16 vCPUs (AMD EPYC).", "PBEsol+U single point with Berry-phase polarisation, 9 runs (36 atoms, 54 k-points, spin-polarised): 17 to 53 s each on 16 vCPUs, summing to 5.0 min.", "Together these used 31 vCPU-hours."]}}